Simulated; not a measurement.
{"formula": "KTlCl4", "space_group": "I4_1/a", "property": "large polarons", "method": {"name": "r²SCAN+rVV10, by Fröhlich's model and Feynman's solution of it, from the band masses, the Born charges and the vibrations at Γ, with the response to a field in r²SCAN", "program": "dft", "known_error": "In our tests on six simple semiconductors and halides, the electrons' coupling lay within 20% of the value that follows from measurements in five (listed by Devreese, arXiv:cond-mat/0004497) and was half of it in CuCl (whose measured phonon we took from memory), and holes, edges of d or f bands and compounds of Pb, Bi or Po weren't tested."}, "notes": ["Spin–orbit coupling is left out. Where an edge is made of the levels of Tl, other than s levels, it can change that carrier's mass severalfold, and the other values change with the mass.", "Masses are in electron masses, at the polar phonons' energy from each band edge, and α is the Fröhlich coupling. The model leaves out short-range forces, which can trap a carrier whatever its α.", "The remaining notes are on the crystal's structure and ground state.", "The gap of a halide in r²SCAN+rVV10 is typically 25 to 35% too narrow, by our tests."], "caution": "Some of these results are doubtful; see the notes after them.", "structure": {"origin_choice": 2, "cell": {"a": 6.888, "c": 14.901}, "sites": [["K", "4a", 0, 0.25, 0.125], ["Tl", "4b", 0, 0.25, 0.625], ["Cl", "16f", 0.1733, 0.0037, 0.7138]], "relaxed_in": "r²SCAN+rVV10", "starting_structure": "a measured one from the Crystallography Open Database"}, "values": {"electron_frohlich_coupling": 5.41, "electron_polaron_binding_meV": 94, "electron_polaron_mass_m_e": 3.4, "hole_frohlich_coupling": 14.7, "hole_polaron_binding_meV": null, "hole_polaron_mass_m_e": null, "mean_longitudinal_polar_phonon_meV": 16}, "ground_state": {"method": "r²SCAN+rVV10", "program": "dft", "energy_above_hull_meV_per_atom": 0, "magnetic_order": "none"}, "notes_on_the_results": {"notes": ["ε∞ is 2.99 and ε₀ is 8.43, and 1/ε∞ − 1/ε₀, as a mean over directions, is 0.215. The longitudinal polar modes that screen most lie between 8 and 37 meV. One mean stands for them only roughly.", "Electrons, at Γ: the conductivity mass is 0.67, and α uses ⟨√m⟩² = 0.67. Summed over the polar modes, α is 5.41, and with a mean phonon of 16 meV the length √(ħ/2mω) is 18.8 Å. The polaron is bound by 94.1 meV, and its mass is 3.4.", "Holes, at Γ: the conductivity mass is 4.2, and α uses ⟨√m⟩² = 5.1, over 2 bands. Summed over the polar modes, α is 14.75, and with a mean phonon of 16 meV the length √(ħ/2mω) is 6.8 Å. The polaron is bound by 421 meV, and its mass is 28000. With the band's anisotropy, the coupling is taken to add to the polaron's mass as α = 24.52 would in a round band. The bands' mixing, which is left out, would make the polaron heavier. By direction and band, the masses run from about 1.1 to 34 or more, so one mass stands for them only roughly. The polaron's binding and mass count as no value, since so strongly coupled a carrier may well trap itself and hop, which a large polaron's model doesn't describe.", "The remaining notes are on the crystal's structure and ground state.", "Only estimates put some other structures of this formula higher, so one may still be lower. They rest on stored DFT results in the DFT code's r²SCAN, shifted by a fit to the scale of the DFT code's r²SCAN+rVV10. Only the shift depends on structures that a learned potential relaxed."]}, "run_times": {"this_property": ["r²SCAN+rVV10 finite-difference Γ-point phonons with their ground state (12 atoms, 4×4×4 k-mesh): 54 s on 16 vCPUs (AMD EPYC).", "r²SCAN DFPT permittivity and Born charges with their ground state (12 atoms, 4×4×4 k-mesh, further k-points of its own for the field's response): 13 s on 16 vCPUs (Intel Xeon).", "r²SCAN+rVV10 single point with band energies (12 atoms, 32 k-points, bands at 49 k-points): 7 s on 16 vCPUs (AMD EPYC).", "Together these used 20 vCPU-minutes."]}}